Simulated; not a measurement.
{"step": "cyclo[CH2CH2CH2CHCHCH]* → chd* + H*", "abbreviations": {"chd": "1,3-cyclohexadiene, C6H8"}, "face": "W(110)", "about": "Part of a network of reactions for the thermal atomic layer deposition of W on itself. The slab was cut from the crystal at rev-vdW-DF2's lattice (a = 3.172 Å), and is 6.7 Å thick, with its lowest 50% of atoms held. In rev-vdW-DF2's tests of this slab with Cl, CO and an adatom, a finer k-mesh than the energies' moved an energy of adsorption by up to 0.04 eV (2.1%), a wider cell (where the site was the same) by 0.010 eV (0.5%), and more held layers by 0.02 eV (0.8%), where the percentages are of those energies' mean size.", "method": "Plane-wave PAW DFT in our DFT code. rev-vdW-DF2 made the structures and vibrations, from starts that learned potentials proposed, and r²SCAN+rVV10, optB88-vdW and RPBE are single points on those structures. optB88-vdW is close kin to rev-vdW-DF2, so their agreement shows little, and RPBE has no dispersion, so it binds large fragments too weakly. A star marks what is adsorbed. Each fragment is alone in its cell on a clean face, where a film that grows is crowded and rough. Energies are electronic, with no zero-point energy unless they say so. The slab is W64, with its lowest 32 atoms held, in a cell of 1.14 nm² by 25 Å, with a dipole correction. Its k-mesh is 3×3 for structures and 3×3 for energies, which are extrapolated from a Gaussian smearing of 0.2 eV. Each energy had a search for lower electronic states. rev-vdW-DF2's also tested for a magnet, and the other methods have spin only where it found one. Wavenumbers are with the slab held still, so by the reduced mass the stretch of a bond to one of its atoms is too low, by up to about half where that atom is much the lighter. Reactants and products are each at their lowest found, and apart, from runs that aren't among those timed here. Atoms count as bonded within 1.22 times the sum of their covalent radii plus 0.1 Å, and hollows of different stacking aren't told apart.", "search": "The learned potential PET-MAD began 18 scans and 40 guesses with the bonds half made, and refined the lowest, which it also tried at 24 other places. Another learned potential climbed from 32 copies of the lowest tops. DFT tried 4 of the lowest paths, and a lower one may exist. Moves between sites and conformers are taken to be faster than the step. One calculator jumped between all these structures, which is the likely cause of any warning on its trajectory's energy.", "known_errors": ["Against 15 barriers of small molecules on Ru, Rh, Ir and NiAl, derived from measurements (three are those of functionals that match molecular beams, one of them RPBE), the mean absolute error was 0.41 eV (46% of the mean size) in rev-vdW-DF2, 0.50 (55%) in r²SCAN+rVV10, 0.35 (39%) in optB88-vdW and 0.16 (18%) in RPBE. On average rev-vdW-DF2 put the 7 from the gas 0.56 eV (77%) too low, the 5 splittings on the surface 0.29 eV (31%) too low and the 3 recombinations 0.28 eV (22%) too high. In rev-vdW-DF2, 29 differences between them of over 0.2 eV (0.87 on average) were 58% off, and 86% had the right sign. So rev-vdW-DF2 missed our pass mark (0.2 eV and 25%, with differences under 50% off and 85% right in sign). RPBE met it. Trends between faces are barely tested. No measured case had a halogen, a precursor or a large ligand, or was on Mo or a silicide.", "A random 162 steps were searched again on PET-MAD alone, about three times as hard and from another seed. In rev-vdW-DF2 its top was over 0.1 eV lower (about 14% of a typical barrier) in 24, and that much higher in 11. Only 10 of the lower ones were converged saddles that lead to the products, and those were at most 0.5 eV lower.", "As a test of the program alone, VASP made r²SCAN+rVV10 single points on the same structures for 1099 steps of smaller fragments without spin. Its barriers differed from our DFT code's by a mean 0.004 eV (0.6% of their mean size), and by at most 0.03."], "outcome": "The top is a saddle that was converged on DFT's forces, with a negative curvature along its mode. DFT relaxations from its two sides gave the structures before and after it. Those could stop at 0.05 eV/Å, so either may be a shelf and no true minimum.", "top_above_the_reactants_eV": {"rev-vdW-DF2": 0.26, "r²SCAN+rVV10": 0.25, "optB88-vdW": 0.34, "RPBE": 0.4, "range": "0.15 eV, 48% of their mean size (0.09 eV without RPBE)"}, "reaction_energy_eV": {"rev-vdW-DF2": -0.52, "r²SCAN+rVV10": -0.64, "optB88-vdW": -0.46, "RPBE": -0.39, "range": "0.25 eV, 50% of their mean size (0.18 eV without RPBE)", "signs": "agree"}, "rates": {"about": "By transition-state theory, at kT/h over the highest in free energy of the top and the two sides, with no tunnelling, diffusion or count of equivalent paths. Where two fragments meet, a constant is per site, and is to be multiplied by both coverages. The adsorbate's atoms vibrate harmonically on a rigid slab, with imaginary modes and those under 50 cm⁻¹ raised to that, which understates the entropy of what is loosely bound.", "°C": [200, 300, 400], "forward": {"rev-vdW-DF2_zero_point_change_to_the_top_eV": -0.12, "rev-vdW-DF2_prefactor_over_the_top_at_300_°C_per_s": "4.5e+12", "log10_rate_constant_per_s": {"rev-vdW-DF2": [11.0, 11.4, 11.6], "r²SCAN+rVV10": [11.1, 11.5, 11.7], "optB88-vdW": [10.2, 10.7, 11.0], "RPBE": [9.6, 10.2, 10.6], "range": [1.5, 1.3, 1.1], "range_without_RPBE": [0.9, 0.8, 0.7]}}, "backward": {"rev-vdW-DF2_zero_point_change_to_the_top_eV": 0.01, "rev-vdW-DF2_prefactor_over_the_top_at_300_°C_per_s": "8.5e+12", "log10_rate_constant_per_s": {"rev-vdW-DF2": [4.4, 6.0, 7.0], "r²SCAN+rVV10": [3.3, 5.0, 6.2], "optB88-vdW": [4.3, 5.8, 6.9], "RPBE": [4.4, 5.9, 7.0], "range": [1.1, 1.0, 0.8], "range_without_RPBE": [1.1, 1.0, 0.8]}}}, "in_rev-vdW-DF2": {"apart": {"cyclo[CH2CH2CH2CHCHCH]*": "C to 2 W (×3)", "chd*": "C to 2 W; C to 1 W (×3); C to 3 W; H to 1 W", "H*": "H to 3 W"}, "along_the_path": {"before": {"eV_against_the_top_on_the_structures_mesh": -0.16, "parting_C5–H6_Å": 1.17, "bonded": "C to 1 W (×3); C to 3 W; H to 1 W (×2); C to 2 W"}, "top": {"eV_against_the_top_on_the_structures_mesh": 0.0, "parting_C5–H6_Å": 1.49, "bonded": "C to 1 W (×3); C to 2 W (×2); H to 1 W (×2)"}, "after": {"eV_against_the_top_on_the_structures_mesh": -0.65, "parting_C5–H6_Å": 2.54, "bonded": "C to 1 W (×3); C to 3 W; H to 3 W; H to 1 W; C to 2 W"}}, "at_the_top": {"bonds_to_the_slab_Å": {"C1–W(s)": [2.18], "C3–W(s)": [2.43, 2.43], "C5–W(s)": [2.36], "H6–W(s)": [1.81], "C11–W(s)": [2.55], "H12–W(s)": [1.97], "C14–W(s)": [2.39, 2.54]}, "own_bonds_Å": {"C1–C3": 1.49, "C3–C5": 1.48, "C5–C8": 1.52, "C8–C11": 1.53, "C11–H12": 1.17, "C1–C14": 1.47, "C11–C14": 1.52}, "bader_charge_e": -1.02, "bader_charges_e": {"C1": -0.23, "C3": -0.32, "C5": -0.14, "C8": 0.06, "C11": -0.04, "C14": -0.3}, "work_function_eV": {"clean": 5.02, "with_it": 4.01}, "d_band_centre_of_the_bonded_atoms_when_clean_eV": 0.0, "largest_move_of_a_slab_atom_Å": 0.11, "wavenumbers_cm-1": "907i 96 123 151 252 261 311 371 443 483 506 576 613 690 732 806 829 846 885 945 953 993 1026 1043 1065 1111 1142 1174 1212 1217 1277 1287 1289 1316 1422 1587 1790 2129 2667 2902 2915 2962 2963 3013 3032", "structure_Å": "C1 0.00 0.00 2.14; H2 0.85 0.24 2.79; C3 -0.34 -1.44 1.95; H4 0.52 -2.12 2.21; C5 -1.64 -1.92 2.46; H6 -2.82 -2.15 1.58; H7 -1.61 -2.92 2.89; C8 -2.37 -0.89 3.32; H9 -3.38 -1.25 3.57; H10 -1.81 -0.76 4.26; C11 -2.47 0.47 2.62; H12 -3.40 0.39 1.91; H13 -2.86 1.24 3.30; C14 -1.13 0.93 2.05; H15 -0.89 1.95 2.38; W(s) 0.07 0.52 0.03; W(s) 0.99 -2.14 0.03; W(s) -1.76 -2.12 0.11; W(s) -2.69 0.56 0.08"}}, "run_times": ["a search for a fragment's poses with the learned potential PET-MAD (79 atoms): 704 s on 16 vCPUs (Intel Xeon).", "a search for a step's saddles with the learned potential PET-MAD (79 atoms): 663 s on 16 vCPUs (AMD EPYC).", "rev-vdW-DF2 search for a saddle and its ends in our DFT code, with the learned potential PET-MAD choosing the steps, 2 runs (79 atoms): 1,390 to 1,711 s each on 16 vCPUs (Intel Xeon).", "rev-vdW-DF2 relaxation of a slab in our DFT code (64 atoms): 78 s on 16 vCPUs (Intel Xeon).", "rev-vdW-DF2 single point on a slab in our DFT code, with a search for lower electronic states, 3 runs (64 to 79 atoms): 122 to 322 s each on 16 vCPUs (AMD EPYC, Intel Xeon).", "r²SCAN+rVV10 single point on a slab in our DFT code, with a search for lower electronic states, 2 runs (64 to 79 atoms): 151 to 264 s each on 16 vCPUs (AMD EPYC).", "optB88-vdW single point on a slab in our DFT code, with a search for lower electronic states, 2 runs (64 to 79 atoms): 45 to 101 s each on 16 vCPUs (AMD EPYC).", "RPBE single point on a slab in our DFT code, with a search for lower electronic states, 2 runs (64 to 79 atoms): 29 to 85 s each on 16 vCPUs (AMD EPYC, Intel Xeon).", "searches for saddles and their ends with a learned potential, and not DFT (79 atoms): 16 s on one shared H100.", "rev-vdW-DF2 force constants of an adsorbate by finite differences in our DFT code, 3 runs (79 atoms): 854 to 1,092 s each on 16 vCPUs (AMD EPYC, Intel Xeon)."]}